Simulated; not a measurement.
{"formula": "CuNiP2O7", "space_group": "P-1", "property": "orbital make-up of the electronic states", "method": {"name": "r²SCAN+U (U = 3 eV on Cu and 2.4 eV on Ni), with Löwdin's projections of the states", "program": "our DFT code", "known_error": "In our tests on eleven compounds of Cr to Ni, VASP's U, which acts on other orbitals than our DFT code's, gave the d states 1 to 9 points more of the valence edge, in one made the lowest empty state another band's, and moved the d states' centre up by up to 0.4 eV and the anion's p down by up to 0.6 in the five where those were compared, while another choice of orbitals often changes a share by 10 to 60% of itself."}, "notes": ["Our DFT code projects the states on free atoms' orbitals, made orthogonal by Löwdin's method, and our own script averages over energy, so counts and shares are approximate.", "A shell's centre is the mean energy of the middle 80% of its filled states, over all its element's atoms, and its marks are the means around their 10% and 90% points. Its count includes its share of the bonds, so a formally empty shell has one too.", "What a shell has below the lowest energy that is counted, as in the 2s bands of N, O and F, is left out, so its count can be short.", "Energies are from the valence-band top, and states are counted down to −12 eV. A shell may have gaps between its marks, so its centre is a mean and needn't be a level. Weight in a distant band can pull a mark far out, and the centre too.", "The U lowers the filled states of the shell that it acts on and raises the empty ones, so these figures depend on its size.", "The shares of the highest filled and the lowest empty state are means over any states that are degenerate with them. Those within 0.3 eV can differ, since a flatter band nearby can outweigh that state.", "The rest of the states lies in shells that aren't named, such as most elements' outer s, or in no orbital, as between the atoms. Most metals' empty p shells aren't projected on, so their neighbours' counts and shares take in part of that weight.", "The remaining notes are on the crystal's structure and ground state.", "In our tests on ten oxides and oxychlorides of divalent Cu, the gap in r²SCAN with a U missed measured ones by 0.4 eV on average, and was from 1.0 too narrow to 0.4 too wide.", "r²SCAN+U can choose the wrong magnetic order, or give one to a crystal that really has none.", "Where Cu is beyond divalent, the gap and the moments can be false: r²SCAN with a U gave both to LaCuO₃, whose films are paramagnetic metals (Wang et al., arXiv:2504.07369, 2025)."], "caution": "The crystal's structure or ground state is in some doubt; see the notes after the results.", "values": {"filled_shells": {"Cu 3d": {"electrons_per_atom": 9.2, "centre_eV": -3.2, "lower_mark_eV": -5.5, "upper_mark_eV": -1.3}, "Ni 3d": {"electrons_per_atom": 8.2, "centre_eV": -2.16, "lower_mark_eV": -4.9, "upper_mark_eV": -0.6}, "P 3p": {"electrons_per_atom": 1.1, "centre_eV": -5.67, "lower_mark_eV": -9.3, "upper_mark_eV": -2.1}, "O 2p": {"electrons_per_atom": 5.1, "centre_eV": -3.28, "lower_mark_eV": -7.2, "upper_mark_eV": -0.6}}, "shares_within_0.3_eV_of_the_valence_band_top_percent": {"O 2p": 76, "Ni 3d": 18, "Cu 3d": 4, "the rest": 2}, "shares_within_0.3_eV_of_the_conduction_band_bottom_percent": {"Cu 3d": 71, "O 2p": 22, "P 3p": 1, "the rest": 6}, "shares_of_the_highest_filled_state_percent": {"O 2p": 75, "Ni 3d": 19, "Cu 3d": 3, "P 3p": 1, "the rest": 2}, "shares_of_the_lowest_empty_state_percent": {"Cu 3d": 72, "O 2p": 20, "P 3p": 2, "the rest": 6}}, "structure": {"cell": {"a": 5.344, "b": 6.333, "c": 7.364, "alpha": 81.36, "beta": 87.87, "gamma": 71.8}, "sites": [["Cu", "2i", 0.2319, 0.3415, 0.3144], ["Ni", "2i", 0.1621, 0.8415, 0.8537], ["P", "2i", 0.2724, 0.3022, 0.8777], ["P", "2i", 0.319, 0.8109, 0.4123], ["O", "2i", 0.1005, 0.5472, 0.8217], ["O", "2i", 0.1025, 0.1494, 0.927], ["O", "2i", 0.1495, 0.0479, 0.3312], ["O", "2i", 0.1988, 0.6312, 0.3917], ["O", "2i", 0.4035, 0.8062, 0.6107], ["O", "2i", 0.4071, 0.2298, 0.6912], ["O", "2i", 0.4723, 0.2827, 0.0222]], "relaxed_in": "r²SCAN+U (U = 3 eV on Cu and 2.4 eV on Ni)", "starting_structure": "a guess, made by putting other elements into another crystal's structure, and relaxing or resizing it with learned potentials"}, "ground_state": {"method": "r²SCAN+U", "program": "our DFT code", "energy_above_hull_meV_per_atom": 0, "magnetic_order": "antiferromagnetic"}, "notes_on_the_results": {"notes": ["The remaining notes are on the crystal's structure and ground state.", "The electrons with a U may settle in several states, and this is the lowest that a search found in this cell."]}, "run_times": {"this_property": ["Our DFT code, r²SCAN+U single point with density of states (44 atoms, 45 k-points, 462-point k-mesh for the density of states, spin-polarised): 3.4 min on 16 vCPUs (AMD EPYC)."]}}